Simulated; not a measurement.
{"formula": "MgIn2HfO6", "space_group": "R3", "property": "elastic stiffness", "method": {"name": "r²SCAN, from the stresses under strains of about 1% with the atoms relaxed, at 0 K", "program": "dft", "known_error": "In our tests of r²SCAN on semiconductors and insulators without moments, the bulk modulus was typically 6% from the measured one (167 crystals), and the shear modulus 4%, mostly too high (57)."}, "notes": ["The constants are the independent ones, in Voigt's notation, with x along a and y in the plane of a and b.", "The first three moduli are a polycrystal's, as Hill's means of Reuss's and Voigt's bounds, and they give the sound speeds and the Debye temperature. The hydrostatic bulk modulus is a single crystal's, in the limit of zero pressure. The minimum conductivity is Cahill's estimate of what vibrations alone would carry in the same solid fully disordered, at high temperature, and isn't the crystal's.", "An elastically stable crystal can still have unstable vibrations.", "The values leave out spin–orbit coupling.", "The remaining notes are on the crystal's structure and ground state.", "The gap in r²SCAN is typically 20 to 30% too narrow, by our tests."], "values": {"bulk_modulus_GPa": 167, "shear_modulus_GPa": 74.2, "young_modulus_GPa": 194, "poisson_ratio": 0.31, "elastically_stable": true, "elastic_constants_GPa": {"C11": 294, "C12": 141, "C13": 104, "C33": 236, "C44": 71.2, "C14": 11.3, "C15": -4.5}, "density_g_per_cm3": 7.26, "hydrostatic_bulk_modulus_GPa": 165, "bulk_modulus_bounds_GPa": [165, 169], "shear_modulus_bounds_GPa": [73.0, 75.3], "universal_anisotropy_index": 0.18, "bulk_over_shear_modulus": 2.25, "young_moduli_along_x_y_z_GPa": [207, 207, 186], "linear_compressibilities_along_x_y_z_per_TPa": [1.63, 1.63, 2.8], "longitudinal_sound_speed_km_per_s": 6.05, "transverse_sound_speed_km_per_s": 3.2, "mean_sound_speed_km_per_s": 3.57, "debye_temperature_K": 464, "minimum_lattice_thermal_conductivity_W_per_m_K": 1.3}, "structure": {"cell": {"a": 5.39, "c": 14.407}, "sites": [["Mg", "3a", 0, 0, 0], ["In", "3a", 0, 0, 0.2149], ["In", "3a", 0, 0, 0.7115], ["Hf", "3a", 0, 0, 0.5001], ["O", "9b", 0.0167, 0.7124, 0.6015], ["O", "9b", 0.0225, 0.3748, 0.7693]], "relaxed_in": "r²SCAN", "starting_structure": "a calculated one from the Alexandria database"}, "ground_state": {"method": "r²SCAN", "program": "dft", "energy_above_hull_meV_per_atom": 59, "magnetic_order": "none"}, "run_times": {"this_property": ["r²SCAN relaxation in a fixed cell for the elastic constants, 4 runs (10 atoms, 162 k-points): from 16 s (4 steps) to 23 s (5 steps) on 16 vCPUs (AMD EPYC), summing to 82 s."]}}